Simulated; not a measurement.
{"formula": "Sr2Mg6Si3", "space_group": "P-62m", "property": "orbital make-up of the electronic states", "method": {"name": "r²SCAN, with Löwdin's projections of the states", "program": "our DFT code", "known_error": "In our tests on 61 crystals, our DFT code and VASP agreed within 0.05 eV on a centre and 1 point on a share nine times in ten, but another choice of orbitals often changes a share by 10 to 60% of itself, and typically moves a centre by 0.1 eV, or by 0.3 for an early metal's d and 0.7 for a metal's p."}, "notes": ["Our DFT code projects the states on free atoms' orbitals, made orthogonal by Löwdin's method, and our own script averages over energy, so counts and shares are approximate.", "A shell's centre is the mean energy of the middle 80% of its filled states, over all its element's atoms, and its marks are the means around their 10% and 90% points. Its count includes its share of the bonds, so a formally empty shell has one too.", "Energies are from the Fermi level, and states are counted down to −17 eV. A shell may have gaps between its marks, so its centre is a mean and needn't be a level. Weight in a distant band can pull a mark far out, and the centre too.", "Densities of states are of both spins, and are converged to about 5%, except beside narrow peaks and in dips. Those at the Fermi level are averaged over about 0.1 eV, so beside a steep edge they take in its tail.", "The rest of the states lies in shells that aren't named, such as most elements' outer s, or in no orbital, as between the atoms. Most metals' empty p shells aren't projected on, so their neighbours' counts and shares take in part of that weight.", "The empty d shell of Sr is projected on for the shares, and not for the counts.", "The d shell of Sr is wide enough to take in part of the neighbours' states, so its weight at the Fermi level can be too high."], "values": {"filled_shells": {"Si 3p": {"electrons_per_atom": 4.3, "centre_eV": -2.03, "lower_mark_eV": -3.8, "upper_mark_eV": -0.8}}, "states_at_the_fermi_level_per_eV_per_atom": 0.31, "mean_states_per_eV_per_atom_in_ranges_from_the_fermi_level": {"−1.5 to 0 eV": 0.47, "−0.3 to 0 eV": 0.33, "0 to 0.3 eV": 0.3, "0 to 1.5 eV": 0.25}, "shares_at_the_fermi_level_percent": {"Sr 4d": 31, "Si 3p": 30, "the rest": 39}, "states_at_the_fermi_level_per_eV_per_atom_of_its_element": {"Sr 4d": 0.52, "Si 3p": 0.34}}, "structure": {"cell": {"a": 8.293, "c": 4.524}, "sites": [["Sr", "2c", "1/3", "2/3", 0], ["Mg", "3f", 0.2059, 0, 0], ["Mg", "3g", 0.7017, 0, 0.5], ["Si", "3g", 0.3709, 0, 0.5]], "relaxed_in": "r²SCAN", "starting_structure": "a calculated one from the Alexandria database"}, "ground_state": {"method": "r²SCAN", "program": "our DFT code", "energy_above_hull_meV_per_atom": 60, "magnetic_order": "none"}, "notes_on_the_results": {"notes": ["Within 1.5 eV of the Fermi level the density of states, per eV and atom and averaged over about 0.1 eV, is highest (0.76) at the lower end of that range. Within 1.5 eV of the Fermi level it is lowest (0.13) at +0.70 eV."]}, "run_times": {"this_property": ["Our DFT code, r²SCAN single point with density of states, 2 runs (11 atoms, 200 k-points, 1,215-point k-mesh for the density of states): 12 to 22 s each on 16 vCPUs (AMD EPYC).", "Of these, the runs added for the analysis of the shells (methods run: r²SCAN) used 5.9 vCPU-minutes.", "Of these, the runs added for the analysis of the Fermi level (methods run: r²SCAN) used 3.2 vCPU-minutes.", "A calculation may also rest on runs that weren't added for it."]}}